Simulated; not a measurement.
{"formula": "ZrTaFe", "space_group": "Imma", "property": "plasma frequency and Fermi velocity", "method": {"name": "r²SCAN", "program": "The DFT code and BoltzTraP2 26.3.1", "known_error": "In our tests on 28 metals, its plasma frequencies missed the measured ones by 13% in the median and were mostly too high, most of all in the magnets Fe and FeSn, at 1.7 and 2.6 times the measured."}, "notes": ["BoltzTraP2 interpolated the bands from 425 irreducible k-points. The sums over the Fermi surface are at 300 K, without spin–orbit coupling. The plasma frequency is Drude's, unscreened. All electrons are taken to have one mean free path λ, which isn't calculated. Correlations that make electrons heavier are left out.", "These are the figures of the magnetic order that is given, and can change much with that order.", "The remaining notes are on the crystal's structure and ground state.", "r²SCAN puts the magnetic metals Cr, Fe and Co too low in energy beside many of their compounds, so one that has been made can seem unstable, most of all where that element is among its competing phases.", "r²SCAN can give a metal moments that are too large, or that the real one lacks, and can choose the wrong order."], "structure": {"cell": {"a": 5.249, "b": 5.444, "c": 7.309}, "sites": [["Zr", "4e", 0, 0.25, 0.6203], ["Ta", "4a", 0, 0, 0], ["Fe", "4c", 0.25, 0.25, 0.25]], "relaxed_in": "r²SCAN", "starting_structure": "a calculated one from the Open Quantum Materials Database"}, "values": {"plasma_frequency_eV": 2.97, "rms_fermi_velocity_1e5_m_per_s": 3.24, "resistivity_times_mean_free_path_1e-16_ohm_m2": 19.0, "lowest_plasma_frequency_eV": 2.02, "highest_plasma_frequency_eV": 3.58, "resistivity_times_mean_free_path_along_best_axis_1e-16_ohm_m2": 13.3, "resistivity_times_mean_free_path_along_worst_axis_1e-16_ohm_m2": 37.3}, "ground_state": {"method": "r²SCAN", "program": "dft", "energy_above_hull_meV_per_atom": 44, "magnetic_order": "antiferromagnetic"}, "notes_on_the_results": {"notes": ["The plasma frequency is 3.58 eV along a, 3.11 along b and 2.02 along c, with a root mean square of 2.97. On their own k-mesh, these sums have 0.56 states per eV and atom at the Fermi level.", "The resistivity times λ is 13.3 × 10⁻¹⁶ Ω m² along a, 17.8 along b and 37.3 along c, with a harmonic mean of 19.0."]}, "run_times": {"this_property": ["r²SCAN single point with band energies, 5 runs (12 atoms, 420 k-points, spin-polarised): from 27 s (bands at 72 k-points) to 57 s (bands at 320 k-points) on 16 vCPUs (AMD EPYC), summing to 3.5 min.", "BoltzTraP2, band interpolation and Boltzmann transport, 3 runs (12 atoms, 20 bands): from 4 s (72 irreducible k-points) to 6 s (425 irreducible k-points) on 4 vCPUs (Intel Xeon), summing to 14 s.", "Together these used 58 vCPU-minutes."]}}